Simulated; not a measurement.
{"formula": "Am2TiVO6", "space_group": "C2/m", "property": "relaxed structure and formation energy", "method": {"name": "r²SCAN+U (U = 1.4 eV on Ti and 1 eV on V)", "program": "dft", "known_error": "On oxides and halides with a U in our tests, it missed measured formation enthalpies by 0.03 eV per atom and volumes by 1% on average."}, "notes": ["DFT took every step of the relaxation. No distortion of lower symmetry was looked for, except any that an order of spins or orbitals brings, so the crystal may be unstable against one.", "The values with spin–orbit coupling rest on a further run, with no atom moved and the spins started along c. All the others leave it out. With Pa to Cm we haven't tested the coupling's effect on the formation energy against measurement, and it can differ much between functionals and between programs.", "The hull is built from a list of measured and predicted phases of these elements, in the same method. Most of those were relaxed by a learned potential and then loosely by DFT, which in a few left the potential's cell as it was.", "The energies of the metals with a U, and of O₂, F₂ and Cl₂, each have a shift that is fitted to measured formation enthalpies.", "The density takes Am's mass number as 243.", "The states at the Fermi level are averaged over about 0.1 eV.", "A label such as O1 counts that element's sites, in the structure's order.", "Nearly all the compounds of Am from which the hull is built are copies of like elements' compounds, so a missing competing phase is likelier than usual.", "A partly filled 5f shell has several states in r²SCAN, and a calculation can end in one that is up to 0.1 eV per atom above the lowest, with another gap and another ranking of the magnetic orders. In our tests against measurement, r²SCAN bound trivalent americium too weakly, by about 0.8 eV for each Am atom, and tetravalent by 0.4. So it can make americium divalent where it really isn't.", "The moments on americium are the spins alone, without the orbital moment. In trivalent americium, the usual kind, the orbital moment cancels the spin, so americium may really have no moment.", "Americium has no stable isotope, so this crystal is radioactive.", "r²SCAN puts the filled 5f levels of americium too high and the empty ones too low, which can close a gap.", "r²SCAN+U can choose the wrong magnetic order, or give one to a crystal that really has none.", "With a U, an order of the d orbitals can distort a crystal far more than it really does."], "caution": "Some of these results are doubtful; see the notes after them.", "structure": {"cell": {"a": 9.512, "b": 5.516, "c": 5.585, "beta": 125.88}, "sites": [["Am", "4i", 0.2488, 0, 0.7626], ["Ti", "2a", 0, 0, 0], ["V", "2d", 0, 0.5, 0.5], ["O", "4i", 0.2482, 0, 0.3298], ["O", "8j", 0.0455, 0.2467, 0.7997]], "relaxed_in": "r²SCAN+U (U = 1.4 eV on Ti and 1 eV on V)", "before_relaxation": {"source": "a guess, made by putting other elements into another crystal's structure, with its cell estimated from like compounds, by learned potentials and a fit to DFT's volumes", "space_group": "I4/m", "cell": {"a": 5.472, "c": 7.923}, "sites": [["Am", "4d", 0, 0.5, 0.25], ["Ti", "2a", 0, 0, 0], ["V", "2b", 0, 0, 0.5], ["O", "4e", 0, 0, 0.2487], ["O", "8h", 0.1993, 0.3003, 0]]}}, "values": {"formation_energy_eV_per_atom": -3.167, "energy_above_hull_meV_per_atom": 0, "band_gap_eV": 0.0, "states_at_fermi_level_per_eV_per_atom": 0.61, "unenhanced_sommerfeld_coefficient_mJ_per_K2_per_mol_of_atoms": 1.44, "density_g_per_cm3": 9.52, "volume_Å3_per_atom": 11.87, "magnetic_order": "antiferromagnetic", "kind_of_order_is_decided_in_this_method": false, "net_moment_μB_per_formula_unit": 0.0, "formation_energy_with_spin_orbit_eV_per_atom": -3.172, "band_gap_with_spin_orbit_eV": 0.0, "states_at_fermi_level_with_spin_orbit_per_eV_per_atom": 0.9, "dimensions_of_bonding": 3, "is_polar": false, "nearest_neighbours_Å": {"Ti–O": 1.96, "V–O": 1.99, "Am–O": 2.41}, "neighbours": {"Am": "11 O (5 at 2.41 to 2.48 and 6 at 2.81 to 3.05 Å) [1 more O at 3.17 Å]", "Ti": "6 O (4 at 1.96 and 2 at 1.97 Å) [TiO₆ octahedron]", "V": "6 O (2 at 1.99 and 4 at 2.02 Å) [VO₆ octahedron]", "O1": "1 Ti at 1.97 Å, 1 V at 1.99 Å (Ti–O–V 153°) and 3 Am (1 at 2.41 and 2 at 2.81 Å)", "O2": "1 Ti at 1.96 Å, 1 V at 2.02 Å (Ti–O–V 160°) and 4 Am (2 at 2.47 to 2.48 and 2 at 3.04 to 3.05 Å)"}, "shortest_distances_of_other_pairs_Å": {"Am–Ti": 3.32, "Am–V": 3.34, "Am–Am": 3.82, "Ti–V": 3.85}, "lowest_mixture_of_other_formulas": [{"formula": "AmTiO3", "space_group": "Pnma", "share_of_atoms": 0.5, "formation_energy_eV_per_atom": -3.351, "structure_is_by_analogy": true}, {"formula": "AmVO3", "space_group": "Pnma", "share_of_atoms": 0.5, "formation_energy_eV_per_atom": -2.972, "structure_is_by_analogy": true}], "energy_above_that_mixture_meV_per_atom": -5}, "notes_on_the_results": {"notes": ["The crystal's relaxation began in space group I4/m with 10 atoms in the primitive cell, and didn't keep that symmetry.", "Through its 11 O, Am shares faces with 4 Am, 3 Ti and 3 V, edges with 2 Am, 1 Ti and 1 V, and corners with 10 Am. Through its 6 O, Ti shares faces with 6 Am, edges with 2 Am, and corners with 6 V. Through its 6 O, V shares faces with 6 Am, edges with 2 Am, and corners with 6 Ti.", "The formation energy is relative to distorted double hcp Am (antiferromagnetic in r²SCAN, unlike the real metal), Ti's fitted energy, V's fitted energy and O₂'s fitted energy.", "No other structure of this formula was found to lie lower.", "The magnetic order is undecided, since the lowest states are too close to rank with confidence.", "Occupations of the d shells' natural orbitals, out of 1 for each spin, with U = 1.4 eV on Ti and 1 eV on V: Ti, 0.28 × 2, 0.19 × 2, 0.17 in both spins; V, majority 0.96, 0.93, 0.31, 0.25, 0.22 and minority 0.21, 0.20, 0.10, 0.08 × 2.", "The electrons with a U may settle in several states, and this is the lowest that a search found in this cell. The orbitals with a U have less symmetry than the starting structure, and the atoms were free to follow.", "Spin–orbit coupling's change in the states at the Fermi level is so large that it may come from a sharp peak in the density of states, and is then unreliable.", "The crystal comes out as a metal with its U, which suits insulators: a U favours moments, and an order of charges or orbitals that would open a gap can be missed."]}, "run_times": {"relaxation_and_ground_state": ["r²SCAN+U single point, 6 runs (spin-polarised): from 29 s (10 atoms, 75 k-points) to 2.0 min (10 atoms, 80 k-points) on 4 vCPUs (Intel Xeon), summing to 7.2 min.", "r²SCAN+U single point, 19 runs (spin-polarised): from 41 s (10 atoms, 6×6×6 k-mesh, light settings) to 9.2 min (20 atoms, 108 k-points, light settings) on 16 vCPUs (Intel Xeon), summing to 55 min.", "r²SCAN+U single point (40 atoms, 96 k-points, spin-polarised, light settings): 8.1 min on 32 vCPUs (AMD EPYC).", "r²SCAN+U search for the lowest filling of the orbitals, 3 runs (spin-polarised, light settings): from 62 s (20 atoms, 15 k-points) to 5.6 min (10 atoms, 3×3×3 k-mesh) on 4 vCPUs (Intel Xeon), summing to 8.2 min.", "r²SCAN+U relaxation, 8 runs (spin-polarised): from 5.9 min (10 atoms, 810 k-points, 2 steps) to 22 min (20 atoms, 168 k-points, 13 steps) on 16 vCPUs (Intel Xeon), summing to 89 min.", "r²SCAN+U single point with band energies (20 atoms, 405 k-points, bands at 242 k-points, spin-polarised): 6.7 min on 16 vCPUs (Intel Xeon).", "r²SCAN+U single point with density of states (20 atoms, 81 k-points, 648-point k-mesh for the density of states, spin-polarised): 1.9 min on 16 vCPUs (Intel Xeon).", "r²SCAN+U+SOC single point with density of states (20 atoms, 81 k-points, 648-point k-mesh for the density of states): 16 min on 32 vCPUs (Intel Xeon).", "Together these used 55 vCPU-hours."]}}